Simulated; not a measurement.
{"formula": "VMn4Al3", "space_group": "P4/mmm", "property": "magnetocrystalline anisotropy and orbital moments", "method": {"name": "r²SCAN with spin–orbit coupling, in the projected form, by second variation, summed by tetrahedra", "program": "dft", "known_error": "On 20 ferromagnetic metals in our tests, given their measured structures and orders, it had the measured easy direction for 16 and the anisotropy constant within a factor of two for 10, but another order can reverse its sign. r²SCAN has no unique form for spins that can tilt. On 60 random magnets with small cells, in the DFT code but with smearing, older PAW data and coarser k-meshes, the spin–orbit part in its multicollinear form, which we trust less, differed from the projected form's by a median of 21%, and had the other sign for 6. In the projected form, second variation came within 10% of self-consistent runs for 56 of the 58 of those that had both."}, "notes": ["The anisotropy is for 0 K, and includes the dipolar energy. We haven't tested the orbital moments against measurements.", "The remaining notes are on the crystal's structure and ground state.", "r²SCAN can give a metal moments that are too large, or that the real one lacks, and can choose the wrong order.", "r²SCAN's large moments on Mn made several metals' volumes over 5% too large in our tests."], "structure": {"cell": {"a": 3.082, "c": 11.82}, "sites": [["V", "1a", 0, 0, 0], ["Mn", "2h", 0.5, 0.5, 0.12], ["Mn", "2h", 0.5, 0.5, 0.3745], ["Al", "1b", 0, 0, 0.5], ["Al", "2g", 0, 0, 0.2474]], "relaxed_in": "r²SCAN", "starting_structure": "a calculated one from the Alexandria database"}, "values": {"anisotropy_constant_MJ_per_m3": -0.19, "anisotropy_energy_meV_per_magnetic_atom": -0.027, "easy_plane_at_right_angles_to": "c", "direction_is_clear_of_the_k_point_error": true, "field_that_turns_it_out_of_the_plane_T": 0.43, "spin_magnetisation_T": 1.14, "orbital_moments_μB": {"spins along c": {"V": -0.021, "Mn1": 0.011, "Mn2": 0.016}, "spins along a": {"V": -0.02, "Mn1": 0.011, "Mn2": 0.02}}}, "ground_state": {"method": "r²SCAN", "program": "dft", "energy_above_hull_meV_per_atom": 50, "magnetic_order": "ferrimagnetic"}, "notes_on_the_results": {"notes": ["In the calculated order, spins are opposed in all of the Mn1–V pairs at 2.60 Å and in none of the Mn1–Mn1 pairs at 2.84 Å. An element's sites are numbered as they come in the structure. The real crystal's pattern can be another.", "Spin–orbit coupling is added to the collinear state by second variation. In r²SCAN the spin moments within atomic spheres are V −1.93, Mn1 3.33, Mn2 3.36, Al1 −0.09, Al2 −0.11 μB. The magnetic atoms are taken to be those of V, Mn1 and Mn2.", "The spins lie in the plane at right angles to c. Along c they cost 0.0270 meV per magnetic atom more, so K = −0.193 MJ/m³, to within about 0.014 from the k-points and how they are summed.", "In meV per magnetic atom, the energy along a less that along c is made of −0.0303 from spin–orbit coupling in second variation with smearing, −0.0002 from removing the smearing and +0.0036 from the dipolar fields between the atoms (without a sample's shape). Half the change in each element's spin–orbit energy is V −0.0021, Mn −0.0281, Al +0.0000. That splits what two elements cause together equally between them, and would add up to the first part if second order were exact.", "Orbital moments are means over a site's atoms, projected on orthogonalised (Löwdin) atomic orbitals, in second variation, and positive where parallel to the atom's spin.", "As a magnet it has no easy axis, and so no magnetic hardness.", "The dipolar part is summed over the spin density of the run without spin–orbit coupling. It leaves out each atom's field on itself, taking an atom to be all the points that lie nearest to it. With touching spheres as the atoms, it would be +0.0034 meV per magnetic atom, in place of +0.0036.", "In its projected form, r²SCAN sees the spin density only along the direction that is being tested, so a tilt of the spins away from that direction has no exchange field.", "The finest k-mesh has 3,456 points. The directions' energies are summed on it by tetrahedra, which have no smearing but converge more slowly with the k-mesh. The density, the spin and orbital moments and the elements' shares have a Gaussian smearing of 0.1 eV. The PAW data and the cutoff, of 528 eV, are the defaults of the DFT code."]}, "run_times": {"this_property": ["r²SCAN single point (8 atoms, 432 k-points, spin-polarised): 14 s on 4 vCPUs (Intel Xeon).", "NumPy and SciPy, dipolar sum over the spin density: 4 s on 4 vCPUs (Intel Xeon).", "r²SCAN single point with force-theorem magnetic anisotropy, continued from the converged state (8 atoms, 432 k-points, 3,456-point k-mesh for the non-self-consistent bands, spin-polarised): 2.0 min on 4 vCPUs (Intel Xeon).", "Together these used 9.3 vCPU-minutes."]}}